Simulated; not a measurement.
{"material": "RhGe on AlGaSb₂(001)", "family": "semiconductors under one contact", "design": {"semiconductor": "AlGaSb2", "face": "(001)", "contact": "RhGe"}, "name": "RhGe on AlGaSb₂(001)", "semiconductor": "AlGaSb2", "semiconductor_face": "(001)", "contact": "RhGe", "contact_structure": "MnP type", "contact_space_group": "Pnma", "spin": "none, so any magnetic order is left out", "terminating_element": null, "segregated_element": null, "method": "Periodic cells of alternating semiconductor and contact, each with two interfaces and its own orientation of the contact, which takes the strain. The learned potential PET-MAD chose each cell's endings and arrangement. Our DFT code then relaxed all but the semiconductor's middle in r²SCAN (PAW, 480 eV). A barrier joins r²SCAN's Fermi level to the bulk's HSE06 band edges through the electrostatic potential in that middle, with spin–orbit coupling in the valence edge. It and the interface energy are means of the cell's two interfaces. The interface energy is against the bulk semiconductor and the strained contact, whose strain energy is the learned potential's, at the chemical potentials given, which are in the middle of any range that is left free, and against the pure element for any added atoms. That with no reservoir has each cell at the potentials that favour it least, of those that the two crystals allow with the difference between the two mixed elements held as given. A relaxation has settled once its forces are under 0.12 eV/Å and the next step promises under 0.03 eV, or once they are under 0.35 eV/Å and two steps have gained under 0.03 eV.", "check_against_measurements": {"summary": "The calculated electron barriers were compared with 84 published values, for cleanly laid metals and a few silicides on 16 semiconductors, and their difference between two semiconductors under one contact was 0.42 eV off (root mean square), or 0.38 eV without two partly finished cases. Diamond, SiC, GaN and ZnO were then set aside, as their barriers had been 0.6 to 1.2 eV off in separate checks of changing the contact, and on the other eleven it was 0.30 eV off, against 0.58 eV for predicting none, with barriers that were 0.16 eV too low on average, and nearly 0.4 eV on ZnS, ZnTe and CdTe. The difference between two contacts on one III–V crystal was worse than predicting none, and so was that between two nitrides or other such compounds on Si or Ge. On Ge, counting a later comparison, six of the seven contacts that were calculated under 0.35 eV measure 0.49 to 0.60. The ordered alloys, InAs, GaSb, AlSb, AlP, BP, BAs, BeTe, CdSe, the polar faces of CdS, compound contacts on any of these but Si and Ge, hole barriers, interface energies and the effect of changing the face are unchecked.", "properties": {"electron barrier": {"bar": "missed, with an error in a change of 0.42 eV, against a bar of 0.40 and 1.50 for predicting no change, once two partly finished cases are counted", "least_change_taken_as_resolved": "0.45 eV"}}, "failed": {"a barrier's change between two contacts on one III–V crystal": "an error in a change of 0.22 eV, against a bar of 0.40 and 0.17 for predicting no change", "a barrier's change between two nitrides or other such compounds on Si or Ge": "an error in a change of 0.36 eV, against a bar of 0.40 and 0.26 for predicting no change"}}, "notes": ["every interface is clean and at 0 K; the search lets the outer 3 to 4 Å of each crystal mix, which for a reactive metal can take up most or all of the contact, as that may be only 11 Å thick", "the search is short and can miss the lowest arrangement, and the barriers have no image lowering or band bending", "the k-mesh is shifted to leave out the zone's centre, so states at a band's very edge aren't sampled; a negative barrier means that the Fermi level lies in the band, and its size is rough", "VASP supplied the band edges' small steps from the k-mesh to the true extrema, and the spin–orbit shift", "the two mixed elements' chemical potentials differ as the energies of formation of AlSb and GaSb do, or as nearly as the contact allows", "AlGaSb₂ is an ordered crystal, which stands for the alloy with equal parts", "a parent compound's calculated gap is 0.2 to 0.4 eV too narrow, so this crystal's is probably narrower than the real alloy's"], "caution": "Some of these results are doubtful; see the notes after them.", "electron_barrier_eV": 0.46, "hole_barrier_eV": 0.39, "hse06_band_gap_eV": 0.85, "interface_energy_J_per_m2": 0.49, "interface_energy_with_no_reservoir_J_per_m2": 1.02, "values_are": "means over the cells", "cells_without_a_result": 0, "barrier_standard_error_eV": 0.1, "barrier_standard_error_is": "from the 0.14 eV by which such a contact's cells usually scatter", "chemical_potentials_against_the_elements_eV": {"Al": -0.3, "Ga": -0.23, "Sb": -0.23, "Rh": -0.56, "Ge": -0.56}, "cells": [{"contact_face": "(101)", "contact_strains_percent": [1.8, -1.6], "area_angstrom2": 114.0, "formula": "Al29Ga25Ge48Rh56Sb48", "electron_barrier_eV": 0.46, "hole_barrier_eV": 0.38, "interface_energy_J_per_m2": 0.45, "rough_electron_barriers_at_the_semiconductors_upper_and_lower_faces_from_the_field_in_its_middle_eV": [0.4, 0.52], "k_mesh": [4, 2, 1], "largest_force_eV_per_angstrom": 0.115, "relaxation_settled": true, "thickest_mixed_layer_angstrom": 0.5, "contact_atoms": 104, "contact_atoms_over_3.6_angstrom_from_the_semiconductors": 55, "structure_from_the_learned_potential": {"lattice_angstrom": [[8.716, 0.0, 0.0], [0.0, 13.075, 0.0], [3.987, -2.39, 39.04]], "species": ["Rh", "Rh", "Rh", "Rh", "Ge", "Rh", "Rh", "Ge", "Rh", "Ge", "Rh", "Ge", "Ge", "Ge", "Ge", "Ge", "Ge", "Ge", "Ge", "Ge", "Al", "Rh", "Al", "Ge", "Rh", "Rh", "Rh", "Rh", "Rh", "Rh", "Rh", "Al", "Ga", "Al", "Al", "Al", "Sb", "Sb", "Sb", "Sb", "Sb", "Sb", "Ga", "Ga", "Ga", "Ga", "Ga", "Ga", "Sb", "Sb", "Sb", "Sb", "Sb", "Sb", "Al", "Al", "Al", "Al", "Al", "Al", "Sb", "Sb", "Sb", "Sb", "Sb", "Sb", "Ga", "Ga", "Ga", "Ga", "Ga", "Ga", "Sb", "Sb", "Sb", "Sb", "Sb", "Sb", "Al", "Al", "Al", "Al", "Al", "Al", "Sb", "Sb", "Sb", "Sb", "Sb", "Sb", "Ga", "Ga", "Ga", "Ga", "Ga", "Ga", "Sb", "Sb", "Sb", "Sb", "Sb", "Sb", "Al", "Al", "Al", "Al", "Al", "Al", "Sb", "Sb", "Sb", "Sb", "Sb", "Sb", "Ga", "Ga", "Ga", "Ga", "Ga", "Ga", "Sb", "Sb", "Sb", "Sb", "Sb", "Sb", "Al", "Al", "Rh", "Al", "Al", "Rh", "Rh", "Rh", "Ge", "Al", "Ge", "Ge", "Rh", "Rh", "Rh", "Rh", "Rh", "Rh", "Rh", "Rh", "Rh", "Rh", "Rh", "Rh", "Ge", "Ge", "Ge", "Ge", "Ge", "Ge", "Ge", "Ge", "Ge", "Ge", "Ge", "Ge", "Ge", "Ge", "Ge", "Ge", "Rh", "Rh", "Rh", "Rh", "Rh", "Rh", "Rh", "Rh", "Rh", "Rh", "Rh", "Rh", "Rh", "Rh", "Rh", "Rh", "Ge", "Ge", "Ge", "Ge", "Ge", "Ge", "Ge", "Ge", "Ge", "Ge", "Ge", "Ge", "Ge", "Ge", "Ge", "Ge", "Rh", "Rh", "Rh", "Rh", "Rh", "Rh", "Rh", "Rh"], "cartesian_positions_angstrom": [[1.057, 8.665, -14.432], [1.036, 11.863, -14.375], [1.026, 5.506, -14.308], [1.066, 2.254, -14.29], [7.34, 8.652, -14.205], [5.359, 7.028, -14.326], [5.413, 10.199, -14.337], [7.24, 11.913, -14.122], [5.396, 0.61, -14.245], [7.306, 2.192, -14.067], [5.398, 3.828, -14.216], [7.267, 5.474, -14.017], [3.498, 8.657, -13.654], [3.508, 5.421, -13.59], [3.665, 11.925, -13.598], [3.57, 2.227, -13.502], [1.48, 10.249, -12.553], [1.473, 0.453, -12.643], [1.396, 7.251, -12.456], [1.196, 3.879, -12.421], [5.776, 8.465, -12.166], [8.224, 8.876, -11.92], [6.529, 3.641, -11.87], [6.464, 0.454, -11.898], [8.439, 11.884, -11.834], [8.366, 5.727, -11.762], [8.417, 1.967, -11.776], [3.951, 10.282, -11.811], [3.826, 7.029, -11.763], [3.864, 0.464, -11.718], [3.789, 3.909, -11.654], [6.418, 10.747, -11.241], [6.063, 6.064, -11.016], [2.168, 5.578, -10.547], [2.279, 2.135, -10.603], [2.342, 11.812, -10.594], [4.848, 2.24, -9.524], [0.09, 11.044, -9.287], [8.689, 6.393, -9.206], [8.736, 2.138, -9.171], [4.586, 10.897, -9.211], [4.321, 6.577, -9.092], [-0.023, 0.019, -7.639], [8.694, 4.289, -7.648], [8.736, 8.725, -7.815], [4.38, 0.113, -7.772], [4.351, 4.247, -7.726], [4.357, 8.792, -7.635], [6.537, 13.075, -6.152], [6.537, 4.358, -6.152], [6.537, 8.716, -6.152], [2.179, 0.0, -6.152], [2.179, 4.358, -6.152], [2.179, 8.716, -6.152], [6.537, 10.896, -4.608], [6.537, 2.179, -4.608], [6.537, 6.537, -4.608], [2.179, 10.896, -4.608], [2.179, 2.179, -4.608], [2.179, 6.537, -4.608], [0.0, 10.896, -3.064], [8.716, 2.179, -3.064], [8.716, 6.537, -3.064], [4.358, 10.896, -3.064], [4.358, 2.179, -3.064], [4.358, 6.537, -3.064], [0.0, 0.0, -1.532], [8.716, 4.358, -1.532], [8.716, 8.716, -1.532], [4.358, 0.0, -1.532], [4.358, 4.358, -1.532], [4.358, 8.716, -1.532], [6.537, 13.075, 0.0], [6.537, 4.358, 0.0], [6.537, 8.716, 0.0], [2.179, 0.0, 0.0], [2.179, 4.358, 0.0], [2.179, 8.716, 0.0], [6.537, 10.896, 1.544], [6.537, 2.179, 1.544], [6.537, 6.537, 1.544], [2.179, 10.896, 1.544], [2.179, 2.179, 1.544], [2.179, 6.537, 1.544], [0.0, 10.896, 3.088], [8.716, 2.179, 3.088], [8.716, 6.537, 3.088], [4.358, 10.896, 3.088], [4.358, 2.179, 3.088], [4.358, 6.537, 3.088], [0.0, 0.0, 4.62], [8.716, 4.358, 4.62], [8.716, 8.716, 4.62], [4.358, 0.0, 4.62], [4.358, 4.358, 4.62], [4.358, 8.716, 4.62], [6.537, 13.075, 6.152], [6.537, 4.358, 6.152], [6.537, 8.716, 6.152], [2.179, 0.0, 6.152], [2.179, 4.358, 6.152], [2.179, 8.716, 6.152], [6.53, 10.898, 7.672], [6.514, 2.174, 7.652], [6.529, 6.528, 7.74], [2.156, 10.903, 7.74], [2.159, 2.185, 7.648], [2.178, 6.534, 7.673], [8.696, 2.178, 9.157], [4.333, 2.163, 9.166], [8.644, 10.908, 9.285], [4.296, 6.512, 9.282], [0.052, 6.488, 9.275], [4.398, 10.925, 9.272], [0.084, 8.692, 10.776], [4.434, 8.726, 10.775], [4.395, 4.273, 10.775], [0.038, 0.074, 10.773], [0.105, 4.262, 10.794], [4.429, 0.063, 10.798], [6.574, 0.809, 12.266], [2.241, 9.075, 12.32], [2.23, 3.624, 12.321], [6.59, 8.332, 12.324], [6.576, 4.564, 12.343], [2.186, 12.915, 12.346], [0.065, 6.333, 14.18], [8.68, 12.797, 14.152], [1.948, 11.011, 14.194], [8.67, 3.174, 14.186], [8.645, 9.502, 14.212], [6.282, 6.443, 14.239], [1.925, 1.629, 14.236], [6.22, 2.803, 14.273], [4.421, 11.112, 14.354], [4.356, 8.012, 14.388], [4.347, 1.278, 14.499], [4.497, 4.714, 14.526], [6.24, 9.582, 14.546], [6.206, 12.733, 14.53], [1.889, 7.934, 14.59], [1.994, 4.758, 14.607], [8.317, 1.413, 16.081], [8.321, 11.195, 16.135], [8.226, 4.736, 16.151], [3.834, 12.687, 16.22], [3.932, 6.395, 16.231], [3.926, 3.007, 16.199], [8.243, 7.902, 16.237], [3.872, 9.612, 16.285], [1.454, 12.836, 16.361], [1.464, 3.068, 16.402], [1.456, 9.56, 16.461], [1.472, 6.334, 16.503], [6.378, 6.336, 16.83], [6.42, 3.021, 16.796], [6.41, 9.574, 16.96], [6.436, 12.817, 16.917], [4.315, 7.97, 18.091], [4.334, 11.194, 18.119], [4.314, 1.347, 18.01], [4.314, 4.67, 18.019], [0.569, 7.947, 18.647], [0.578, 11.226, 18.582], [0.566, 1.383, 18.526], [0.559, 4.653, 18.58], [2.473, 6.29, 18.772], [2.447, 9.592, 18.804], [2.454, 12.844, 18.754], [2.458, 3.014, 18.707], [6.821, 7.921, 18.767], [6.848, 11.234, 18.758], [6.827, 1.412, 18.675], [6.805, 4.649, 18.683], [0.106, 6.255, 20.469], [0.109, 9.644, 20.509], [0.113, 12.88, 20.489], [0.104, 2.976, 20.443], [4.47, 7.953, 20.508], [4.482, 11.254, 20.534], [4.464, 1.395, 20.463], [4.456, 4.611, 20.458], [6.334, 6.268, 20.601], [6.356, 9.588, 20.648], [6.374, 12.872, 20.665], [6.363, 3.017, 20.602], [2.627, 6.276, 21.213], [2.62, 9.614, 21.243], [2.612, 12.865, 21.208], [2.597, 2.997, 21.156], [0.506, 7.926, 22.276], [0.52, 11.252, 22.351], [0.535, 1.407, 22.354], [0.528, 4.625, 22.282], [5.54, 7.936, 22.785], [5.511, 11.234, 22.9], [5.469, 1.431, 22.847], [5.488, 4.623, 22.776], [7.379, 6.237, 22.929], [7.406, 9.606, 23.008], [7.387, 12.899, 23.039], [7.384, 3.005, 22.983], [3.021, 7.931, 22.987], [3.031, 11.271, 23.063], [3.01, 1.436, 23.049], [3.013, 4.582, 22.999]]}, "structure_relaxed_in_r2scan": {"lattice_angstrom": [[8.716, 0.0, 0.0], [0.0, 13.075, 0.0], [4.016, -2.391, 39.032]], "species": ["Rh", "Rh", "Rh", "Rh", "Ge", "Rh", "Rh", "Ge", "Rh", "Ge", "Rh", "Ge", "Ge", "Ge", "Ge", "Ge", "Ge", "Ge", "Ge", "Ge", "Al", "Rh", "Al", "Ge", "Rh", "Rh", "Rh", "Rh", "Rh", "Rh", "Rh", "Al", "Ga", "Al", "Al", "Al", "Sb", "Sb", "Sb", "Sb", "Sb", "Sb", "Ga", "Ga", "Ga", "Ga", "Ga", "Ga", "Sb", "Sb", "Sb", "Sb", "Sb", "Sb", "Al", "Al", "Al", "Al", "Al", "Al", "Sb", "Sb", "Sb", "Sb", "Sb", "Sb", "Ga", "Ga", "Ga", "Ga", "Ga", "Ga", "Sb", "Sb", "Sb", "Sb", "Sb", "Sb", "Al", "Al", "Al", "Al", "Al", "Al", "Sb", "Sb", "Sb", "Sb", "Sb", "Sb", "Ga", "Ga", "Ga", "Ga", "Ga", "Ga", "Sb", "Sb", "Sb", "Sb", "Sb", "Sb", "Al", "Al", "Al", "Al", "Al", "Al", "Sb", "Sb", "Sb", "Sb", "Sb", "Sb", "Ga", "Ga", "Ga", "Ga", "Ga", "Ga", "Sb", "Sb", "Sb", "Sb", "Sb", "Sb", "Al", "Al", "Rh", "Al", "Al", "Rh", "Rh", "Rh", "Ge", "Al", "Ge", "Ge", "Rh", "Rh", "Rh", "Rh", "Rh", "Rh", "Rh", "Rh", "Rh", "Rh", "Rh", "Rh", "Ge", "Ge", "Ge", "Ge", "Ge", "Ge", "Ge", "Ge", "Ge", "Ge", "Ge", "Ge", "Ge", "Ge", "Ge", "Ge", "Rh", "Rh", "Rh", "Rh", "Rh", "Rh", "Rh", "Rh", "Rh", "Rh", "Rh", "Rh", "Rh", "Rh", "Rh", "Rh", "Ge", "Ge", "Ge", "Ge", "Ge", "Ge", "Ge", "Ge", "Ge", "Ge", "Ge", "Ge", "Ge", "Ge", "Ge", "Ge", "Rh", "Rh", "Rh", "Rh", "Rh", "Rh", "Rh", "Rh"], "cartesian_positions_angstrom": [[1.083, 8.652, -14.404], [1.048, 11.968, -14.376], [1.038, 5.47, -14.308], [1.052, 2.168, -14.329], [7.359, 8.646, -14.248], [5.375, 7.0, -14.292], [5.433, 10.212, -14.284], [7.257, 11.932, -14.12], [5.378, 0.587, -14.24], [7.288, 2.183, -14.067], [5.399, 3.837, -14.212], [7.282, 5.447, -14.032], [3.528, 8.645, -13.632], [3.507, 5.394, -13.594], [3.658, 11.946, -13.579], [3.547, 2.219, -13.542], [1.494, 10.299, -12.605], [1.498, 0.482, -12.575], [1.443, 7.206, -12.484], [1.204, 3.824, -12.464], [5.808, 8.438, -12.179], [8.261, 8.873, -11.959], [6.506, 3.647, -11.894], [6.459, 0.449, -11.947], [8.477, 11.884, -11.842], [8.404, 5.709, -11.782], [8.419, 1.978, -11.787], [3.973, 10.268, -11.795], [3.879, 6.974, -11.737], [3.875, 0.55, -11.674], [3.793, 3.861, -11.653], [6.446, 10.746, -11.234], [6.102, 6.058, -10.93], [2.138, 5.526, -10.563], [2.253, 2.181, -10.551], [2.341, 11.814, -10.612], [4.913, 2.205, -9.534], [0.079, 11.029, -9.295], [8.579, 6.437, -9.228], [8.687, 2.157, -9.169], [4.585, 10.918, -9.216], [4.223, 6.546, -9.064], [-0.024, 0.014, -7.644], [8.694, 4.317, -7.655], [8.749, 8.744, -7.808], [4.382, 0.123, -7.763], [4.355, 4.206, -7.731], [4.351, 8.792, -7.65], [6.537, 13.075, -6.152], [6.537, 4.358, -6.152], [6.537, 8.716, -6.152], [2.179, 0.0, -6.152], [2.179, 4.358, -6.152], [2.179, 8.716, -6.152], [6.537, 10.896, -4.608], [6.537, 2.179, -4.608], [6.537, 6.537, -4.608], [2.179, 10.896, -4.608], [2.179, 2.179, -4.608], [2.179, 6.537, -4.608], [0.0, 10.896, -3.064], [8.716, 2.179, -3.064], [8.716, 6.537, -3.064], [4.358, 10.896, -3.064], [4.358, 2.179, -3.064], [4.358, 6.537, -3.064], [0.0, 0.0, -1.532], [8.716, 4.358, -1.532], [8.716, 8.716, -1.532], [4.358, 0.0, -1.532], [4.358, 4.358, -1.532], [4.358, 8.716, -1.532], [6.537, 13.075, 0.0], [6.537, 4.358, 0.0], [6.537, 8.716, 0.0], [2.179, 0.0, 0.0], [2.179, 4.358, 0.0], [2.179, 8.716, 0.0], [6.537, 10.896, 1.544], [6.537, 2.179, 1.544], [6.537, 6.537, 1.544], [2.179, 10.896, 1.544], [2.179, 2.179, 1.544], [2.179, 6.537, 1.544], [0.0, 10.896, 3.088], [8.716, 2.179, 3.088], [8.716, 6.537, 3.088], [4.358, 10.896, 3.088], [4.358, 2.179, 3.088], [4.358, 6.537, 3.088], [0.0, 0.0, 4.62], [8.716, 4.358, 4.62], [8.716, 8.716, 4.62], [4.358, 0.0, 4.62], [4.358, 4.358, 4.62], [4.358, 8.716, 4.62], [6.537, 13.075, 6.152], [6.537, 4.358, 6.152], [6.537, 8.716, 6.152], [2.179, 0.0, 6.152], [2.179, 4.358, 6.152], [2.179, 8.716, 6.152], [6.523, 10.902, 7.68], [6.51, 2.169, 7.665], [6.514, 6.528, 7.747], [2.151, 10.905, 7.752], [2.159, 2.19, 7.661], [2.171, 6.532, 7.672], [8.694, 2.197, 9.173], [4.329, 2.155, 9.191], [8.636, 10.91, 9.296], [4.282, 6.519, 9.29], [0.038, 6.496, 9.261], [4.388, 10.94, 9.277], [0.056, 8.68, 10.78], [4.414, 8.743, 10.775], [4.364, 4.277, 10.775], [0.007, 0.086, 10.77], [0.065, 4.302, 10.806], [4.397, 0.052, 10.84], [6.549, 0.788, 12.296], [2.212, 9.058, 12.325], [2.198, 3.667, 12.322], [6.564, 8.338, 12.324], [6.522, 4.576, 12.342], [2.13, 12.91, 12.371], [0.037, 6.344, 14.228], [8.667, 12.761, 14.231], [1.923, 10.984, 14.201], [8.646, 3.181, 14.233], [8.638, 9.495, 14.243], [6.287, 6.464, 14.22], [1.916, 1.689, 14.209], [6.21, 2.788, 14.25], [4.397, 11.104, 14.362], [4.353, 7.999, 14.403], [4.333, 1.274, 14.508], [4.493, 4.736, 14.504], [6.234, 9.592, 14.545], [6.201, 12.717, 14.557], [1.888, 7.912, 14.607], [1.976, 4.782, 14.622], [8.331, 1.442, 16.092], [8.334, 11.131, 16.169], [8.244, 4.736, 16.186], [3.839, 12.678, 16.23], [3.957, 6.367, 16.247], [3.935, 3.036, 16.179], [8.25, 7.902, 16.255], [3.886, 9.604, 16.29], [1.44, 12.816, 16.392], [1.462, 3.079, 16.433], [1.464, 9.535, 16.494], [1.486, 6.336, 16.534], [6.385, 6.326, 16.867], [6.416, 3.028, 16.815], [6.41, 9.562, 16.97], [6.445, 12.807, 16.94], [4.344, 7.957, 18.093], [4.354, 11.187, 18.119], [4.344, 1.354, 17.987], [4.352, 4.67, 18.035], [0.584, 7.94, 18.654], [0.608, 11.21, 18.58], [0.595, 1.387, 18.513], [0.592, 4.658, 18.609], [2.499, 6.299, 18.785], [2.48, 9.566, 18.798], [2.472, 12.844, 18.736], [2.499, 3.021, 18.696], [6.824, 7.918, 18.767], [6.855, 11.22, 18.761], [6.84, 1.412, 18.665], [6.824, 4.64, 18.699], [0.122, 6.272, 20.482], [0.126, 9.634, 20.503], [0.134, 12.872, 20.466], [0.13, 2.952, 20.437], [4.488, 7.952, 20.525], [4.491, 11.251, 20.535], [4.483, 1.384, 20.465], [4.474, 4.608, 20.479], [6.347, 6.276, 20.623], [6.368, 9.579, 20.663], [6.387, 12.865, 20.653], [6.375, 3.01, 20.606], [2.629, 6.279, 21.239], [2.614, 9.609, 21.236], [2.613, 12.855, 21.187], [2.606, 2.981, 21.144], [0.542, 7.93, 22.287], [0.555, 11.248, 22.33], [0.573, 1.393, 22.333], [0.553, 4.622, 22.266], [5.573, 7.946, 22.795], [5.548, 11.231, 22.825], [5.495, 1.408, 22.822], [5.519, 4.623, 22.764], [7.416, 6.23, 22.944], [7.443, 9.6, 23.001], [7.424, 12.901, 23.007], [7.415, 2.995, 22.968], [3.051, 7.967, 23.004], [3.038, 11.276, 23.047], [3.029, 1.403, 23.038], [3.026, 4.542, 22.996]]}}, {"contact_face": "(001)", "contact_strains_percent": [4.6, -3.4], "area_angstrom2": 114.0, "formula": "Al33Ga24Ge60Rh73Sb48", "electron_barrier_eV": 0.45, "hole_barrier_eV": 0.4, "interface_energy_J_per_m2": 0.52, "rough_electron_barriers_at_the_semiconductors_upper_and_lower_faces_from_the_field_in_its_middle_eV": [0.58, 0.32], "depth_of_the_deepest_atom_whose_bonding_differs_from_the_bulks_angstrom": 6.2, "k_mesh": [4, 2, 1], "largest_force_eV_per_angstrom": 0.109, "relaxation_settled": true, "thickest_mixed_layer_angstrom": 2.3, "contact_atoms": 133, "contact_atoms_over_3.6_angstrom_from_the_semiconductors": 84, "structure_from_the_learned_potential": {"lattice_angstrom": [[4.358, 8.716, 0.0], [-8.716, 8.716, 0.0], [-4.071, 0.44, 42.748]], "species": ["Rh", "Rh", "Rh", "Rh", "Rh", "Rh", "Ge", "Ge", "Ge", "Ge", "Ge", "Ge", "Ge", "Ge", "Ge", "Ge", "Ge", "Ge", "Rh", "Rh", "Rh", "Rh", "Rh", "Rh", "Rh", "Rh", "Rh", "Rh", "Rh", "Rh", "Al", "Al", "Al", "Al", "Al", "Al", "Al", "Sb", "Sb", "Sb", "Sb", "Sb", "Rh", "Sb", "Ga", "Ga", "Ga", "Ga", "Ga", "Ga", "Sb", "Sb", "Sb", "Sb", "Sb", "Sb", "Al", "Al", "Al", "Al", "Al", "Al", "Sb", "Sb", "Sb", "Sb", "Sb", "Sb", "Ga", "Ga", "Ga", "Ga", "Ga", "Ga", "Sb", "Sb", "Sb", "Sb", "Sb", "Sb", "Al", "Al", "Al", "Al", "Al", "Al", "Sb", "Sb", "Sb", "Sb", "Sb", "Sb", "Ga", "Ga", "Ga", "Ga", "Ga", "Ga", "Sb", "Sb", "Sb", "Sb", "Sb", "Sb", "Al", "Al", "Al", "Al", "Al", "Al", "Sb", "Sb", "Sb", "Sb", "Sb", "Sb", "Ga", "Ga", "Ga", "Ga", "Ga", "Ga", "Sb", "Sb", "Sb", "Sb", "Sb", "Al", "Al", "Sb", "Al", "Al", "Al", "Al", "Al", "Al", "Rh", "Rh", "Rh", "Rh", "Rh", "Rh", "Rh", "Rh", "Rh", "Rh", "Rh", "Rh", "Ge", "Ge", "Ge", "Ge", "Ge", "Ge", "Ge", "Ge", "Ge", "Ge", "Ge", "Ge", "Rh", "Rh", "Rh", "Rh", "Rh", "Rh", "Rh", "Rh", "Rh", "Rh", "Rh", "Rh", "Ge", "Ge", "Ge", "Ge", "Ge", "Ge", "Ge", "Ge", "Ge", "Ge", "Ge", "Ge", "Rh", "Rh", "Rh", "Rh", "Rh", "Rh", "Rh", "Rh", "Rh", "Rh", "Rh", "Rh", "Ge", "Ge", "Ge", "Ge", "Ge", "Ge", "Ge", "Ge", "Ge", "Ge", "Ge", "Ge", "Rh", "Rh", "Rh", "Rh", "Rh", "Rh", "Rh", "Rh", "Rh", "Rh", "Rh", "Rh", "Ge", "Ge", "Ge", "Ge", "Ge", "Ge", "Ge", "Ge", "Ge", "Ge", "Ge", "Ge", "Rh", "Rh", "Rh", "Rh", "Rh", "Rh"], "cartesian_positions_angstrom": [[-3.272, 10.762, -14.573], [-4.656, 7.882, -14.586], [-1.079, 1.931, -14.585], [1.854, 7.867, -14.504], [0.522, 5.046, -14.491], [-1.702, 13.742, -14.524], [-1.012, 11.386, -13.723], [1.2, 2.598, -13.778], [-3.788, 5.543, -13.671], [-2.44, 8.389, -13.556], [4.11, 8.441, -13.568], [2.774, 5.655, -13.522], [-2.588, 2.982, -13.039], [-6.226, 8.848, -12.993], [0.232, 8.83, -12.909], [-4.879, 11.727, -12.861], [-0.996, 5.697, -12.788], [-2.978, 14.542, -12.661], [-4.004, 9.441, -12.0], [-2.65, 12.076, -11.94], [2.48, 9.384, -11.893], [-0.34, 3.235, -11.976], [-5.065, 6.715, -11.906], [1.176, 6.649, -11.779], [0.05, 11.025, -11.445], [-2.792, 4.868, -11.412], [-7.787, 7.867, -11.416], [-4.904, 13.97, -11.236], [-1.575, 7.589, -11.23], [-6.533, 10.669, -11.249], [1.583, 4.356, -11.101], [-0.897, 13.265, -10.779], [-2.0, 9.955, -10.702], [0.551, 8.724, -10.368], [3.041, 7.514, -10.321], [-2.167, 2.715, -10.312], [-5.645, 8.568, -10.235], [-4.34, 11.414, -9.85], [-3.591, 6.699, -9.633], [0.306, 2.074, -9.391], [-0.23, 6.186, -9.415], [-3.27, 14.976, -9.219], [2.348, 9.413, -8.821], [-0.168, 10.885, -8.678], [-4.371, 4.683, -7.728], [-4.38, 8.893, -7.87], [-4.367, 13.078, -7.646], [0.06, -0.363, -7.796], [0.01, 4.107, -7.66], [0.045, 8.293, -7.641], [-2.179, 13.075, -6.152], [-6.537, 8.716, -6.152], [2.179, 4.358, -6.152], [2.179, 8.716, -6.152], [-2.179, 4.358, -6.152], [-2.179, 8.716, -6.152], [-2.179, 10.896, -4.608], [-6.537, 6.537, -4.608], [-6.537, 10.896, -4.608], [2.179, 6.537, -4.608], [-2.179, 2.179, -4.608], [-2.179, 6.537, -4.608], [0.0, 10.896, -3.064], [-4.358, 6.537, -3.064], [-4.358, 10.896, -3.064], [-4.358, 15.254, -3.064], [0.0, 2.179, -3.064], [0.0, 6.537, -3.064], [-4.358, 4.358, -1.532], [-4.358, 8.716, -1.532], [-4.358, 13.075, -1.532], [0.0, 0.0, -1.532], [0.0, 4.358, -1.532], [0.0, 8.716, -1.532], [-2.179, 13.075, 0.0], [-6.537, 8.716, 0.0], [2.179, 4.358, 0.0], [2.179, 8.716, 0.0], [-2.179, 4.358, 0.0], [-2.179, 8.716, 0.0], [-2.179, 10.896, 1.544], [-6.537, 6.537, 1.544], [-6.537, 10.896, 1.544], [2.179, 6.537, 1.544], [-2.179, 2.179, 1.544], [-2.179, 6.537, 1.544], [0.0, 10.896, 3.088], [-4.358, 6.537, 3.088], [-4.358, 10.896, 3.088], [-4.358, 15.254, 3.088], [0.0, 2.179, 3.088], [0.0, 6.537, 3.088], [-4.358, 4.358, 4.62], [-4.358, 8.716, 4.62], [-4.358, 13.075, 4.62], [0.0, 0.0, 4.62], [0.0, 4.358, 4.62], [0.0, 8.716, 4.62], [-2.179, 13.075, 6.152], [-6.537, 8.716, 6.152], [2.179, 4.358, 6.152], [2.179, 8.716, 6.152], [-2.179, 4.358, 6.152], [-2.179, 8.716, 6.152], [-2.244, 10.905, 7.665], [-6.6, 6.511, 7.716], [-6.591, 10.903, 7.673], [2.268, 6.534, 7.65], [-2.032, 2.209, 7.744], [-2.186, 6.525, 7.706], [0.102, 6.526, 9.144], [-0.036, 11.023, 9.121], [-4.414, 10.888, 9.231], [0.122, 1.946, 9.349], [-4.425, 6.398, 9.247], [-4.4, 15.112, 9.381], [0.091, 4.287, 10.54], [0.116, 8.797, 10.495], [-4.673, 8.636, 10.598], [-4.767, 12.936, 10.954], [-0.035, 13.015, 10.936], [-4.543, 16.51, 11.653], [-2.228, 8.492, 11.723], [2.2, 9.677, 12.015], [-2.007, 4.002, 12.11], [-6.386, 8.732, 12.675], [1.051, 4.788, 13.244], [-5.26, 12.155, 13.367], [-4.016, 14.765, 13.535], [-0.917, 13.116, 13.57], [-1.843, 6.474, 13.611], [-0.381, 9.002, 13.699], [2.551, 7.449, 13.841], [-2.692, 10.292, 13.828], [-4.169, 7.779, 14.213], [-0.304, 1.612, 14.488], [-6.292, 6.687, 14.623], [-4.938, 10.074, 14.648], [-1.13, 4.182, 14.642], [1.756, 9.582, 14.727], [-3.26, 12.644, 14.697], [0.332, 6.867, 14.757], [-7.234, 11.68, 15.172], [-3.598, 5.615, 15.234], [-0.815, 11.0, 15.268], [-5.774, 14.131, 15.289], [-4.466, 16.796, 15.511], [-2.184, 8.318, 15.551], [-2.894, 3.085, 16.012], [-6.551, 8.866, 16.077], [-5.0, 11.846, 16.337], [-3.562, 14.611, 16.34], [-1.389, 5.983, 16.354], [0.106, 8.839, 16.405], [-0.119, 3.486, 16.953], [-5.206, 6.29, 16.974], [-3.824, 9.281, 17.073], [1.371, 6.282, 17.048], [-2.223, 12.055, 17.029], [2.786, 9.203, 17.111], [0.018, 12.701, 17.823], [-7.965, 9.905, 17.81], [-6.579, 12.708, 17.953], [-1.478, 9.787, 17.995], [-2.977, 6.836, 17.977], [-5.143, 15.471, 18.028], [-0.391, 5.431, 18.587], [1.064, 8.266, 18.63], [-3.976, 11.302, 18.593], [-1.801, 2.57, 18.493], [-2.555, 14.102, 18.557], [-5.526, 8.255, 18.485], [-2.669, 4.838, 19.453], [-1.236, 7.754, 19.477], [-6.276, 10.655, 19.426], [0.282, 10.714, 19.428], [-4.831, 13.55, 19.521], [-7.784, 7.825, 19.401], [1.16, 4.502, 20.27], [2.619, 7.391, 20.333], [-2.451, 10.318, 20.305], [-0.288, 1.648, 20.184], [-1.007, 13.232, 20.237], [-3.962, 7.419, 20.229], [-1.119, 3.949, 21.153], [0.322, 6.825, 21.165], [-4.755, 9.734, 21.114], [1.807, 9.839, 21.146], [-3.275, 12.685, 21.193], [-6.22, 6.894, 21.122], [-3.659, 5.419, 21.762], [-2.229, 8.258, 21.769], [-7.288, 11.206, 21.753], [-0.735, 11.285, 21.778], [-5.848, 14.073, 21.815], [-4.369, 17.129, 21.723], [-1.381, 5.945, 22.69], [0.068, 8.871, 22.624], [-5.013, 11.744, 22.663], [-2.835, 3.083, 22.693], [-3.551, 14.701, 22.658], [-6.466, 8.867, 22.672], [-0.114, 3.406, 23.461], [1.341, 6.31, 23.487], [-3.759, 9.203, 23.441], [2.783, 9.255, 23.455], [-2.292, 12.135, 23.523], [-5.192, 6.339, 23.442], [-6.568, 12.628, 24.384], [-5.073, 15.65, 24.335], [-1.497, 9.717, 24.346], [-8.026, 9.779, 24.352], [-0.001, 12.73, 24.4], [-2.916, 6.875, 24.38], [-0.368, 5.399, 25.0], [1.07, 8.32, 24.951], [-4.052, 11.162, 24.977], [-1.841, 2.556, 25.008], [-2.515, 14.193, 24.989], [-5.464, 8.33, 24.983], [-2.633, 4.884, 25.907], [-1.178, 7.753, 25.913], [-6.328, 10.66, 25.902], [0.214, 10.667, 25.833], [-4.821, 13.597, 25.803], [-7.718, 7.78, 25.893], [1.202, 4.532, 26.714], [2.617, 7.405, 26.646], [-2.526, 10.28, 26.661], [-0.334, 1.623, 26.679], [-0.964, 13.242, 26.73], [-3.904, 7.418, 26.675], [-1.072, 4.097, 27.638], [0.366, 6.892, 27.608], [-4.814, 9.714, 27.603], [1.734, 9.677, 27.518], [-3.279, 12.706, 27.494], [-6.152, 6.876, 27.591]]}, "structure_relaxed_in_r2scan": {"lattice_angstrom": [[4.358, 8.716, 0.0], [-8.716, 8.716, 0.0], [-4.096, 0.436, 42.739]], "species": ["Rh", "Rh", "Rh", "Rh", "Rh", "Rh", "Ge", "Ge", "Ge", "Ge", "Ge", "Ge", "Ge", "Ge", "Ge", "Ge", "Ge", "Ge", "Rh", "Rh", "Rh", "Rh", "Rh", "Rh", "Rh", "Rh", "Rh", "Rh", "Rh", "Rh", "Al", "Al", "Al", "Al", "Al", "Al", "Al", "Sb", "Sb", "Sb", "Sb", "Sb", "Rh", "Sb", "Ga", "Ga", "Ga", "Ga", "Ga", "Ga", "Sb", "Sb", "Sb", "Sb", "Sb", "Sb", "Al", "Al", "Al", "Al", "Al", "Al", "Sb", "Sb", "Sb", "Sb", "Sb", "Sb", "Ga", "Ga", "Ga", "Ga", "Ga", "Ga", "Sb", "Sb", "Sb", "Sb", "Sb", "Sb", "Al", "Al", "Al", "Al", "Al", "Al", "Sb", "Sb", "Sb", "Sb", "Sb", "Sb", "Ga", "Ga", "Ga", "Ga", "Ga", "Ga", "Sb", "Sb", "Sb", "Sb", "Sb", "Sb", "Al", "Al", "Al", "Al", "Al", "Al", "Sb", "Sb", "Sb", "Sb", "Sb", "Sb", "Ga", "Ga", "Ga", "Ga", "Ga", "Ga", "Sb", "Sb", "Sb", "Sb", "Sb", "Al", "Al", "Sb", "Al", "Al", "Al", "Al", "Al", "Al", "Rh", "Rh", "Rh", "Rh", "Rh", "Rh", "Rh", "Rh", "Rh", "Rh", "Rh", "Rh", "Ge", "Ge", "Ge", "Ge", "Ge", "Ge", "Ge", "Ge", "Ge", "Ge", "Ge", "Ge", "Rh", "Rh", "Rh", "Rh", "Rh", "Rh", "Rh", "Rh", "Rh", "Rh", "Rh", "Rh", "Ge", "Ge", "Ge", "Ge", "Ge", "Ge", "Ge", "Ge", "Ge", "Ge", "Ge", "Ge", "Rh", "Rh", "Rh", "Rh", "Rh", "Rh", "Rh", "Rh", "Rh", "Rh", "Rh", "Rh", "Ge", "Ge", "Ge", "Ge", "Ge", "Ge", "Ge", "Ge", "Ge", "Ge", "Ge", "Ge", "Rh", "Rh", "Rh", "Rh", "Rh", "Rh", "Rh", "Rh", "Rh", "Rh", "Rh", "Rh", "Ge", "Ge", "Ge", "Ge", "Ge", "Ge", "Ge", "Ge", "Ge", "Ge", "Ge", "Ge", "Rh", "Rh", "Rh", "Rh", "Rh", "Rh"], "cartesian_positions_angstrom": [[-3.237, 10.782, -14.585], [-4.644, 7.832, -14.594], [-1.041, 1.964, -14.581], [1.881, 7.873, -14.508], [0.555, 5.022, -14.485], [-1.654, 13.768, -14.538], [-0.979, 11.386, -13.722], [1.24, 2.594, -13.756], [-3.752, 5.553, -13.666], [-2.438, 8.426, -13.611], [4.129, 8.474, -13.54], [2.801, 5.643, -13.537], [-2.579, 2.962, -13.028], [-6.192, 8.813, -12.998], [0.242, 8.829, -12.917], [-4.86, 11.755, -12.874], [-0.999, 5.713, -12.83], [-2.92, 14.535, -12.67], [-3.993, 9.477, -12.003], [-2.642, 12.093, -11.943], [2.495, 9.4, -11.856], [-0.333, 3.233, -11.929], [-5.03, 6.736, -11.871], [1.169, 6.625, -11.722], [0.056, 11.02, -11.449], [-2.782, 4.88, -11.434], [-7.754, 7.852, -11.411], [-4.858, 13.992, -11.261], [-1.571, 7.59, -11.254], [-6.53, 10.627, -11.249], [1.655, 4.324, -11.15], [-0.9, 13.274, -10.754], [-1.986, 9.956, -10.689], [0.571, 8.738, -10.378], [3.053, 7.5, -10.32], [-2.205, 2.744, -10.281], [-5.579, 8.58, -10.215], [-4.325, 11.394, -9.891], [-3.528, 6.655, -9.604], [0.309, 2.086, -9.445], [-0.242, 6.247, -9.389], [-3.218, 14.985, -9.225], [2.408, 9.4, -8.835], [-0.106, 10.877, -8.661], [-4.382, 4.69, -7.738], [-4.372, 8.898, -7.848], [-4.366, 13.104, -7.67], [0.032, -0.442, -7.753], [0.005, 4.109, -7.684], [0.04, 8.303, -7.622], [-2.179, 13.075, -6.152], [-6.537, 8.716, -6.152], [2.179, 4.358, -6.152], [2.179, 8.716, -6.152], [-2.179, 4.358, -6.152], [-2.179, 8.716, -6.152], [-2.179, 10.896, -4.608], [-6.537, 6.537, -4.608], [-6.537, 10.896, -4.608], [2.179, 6.537, -4.608], [-2.179, 2.179, -4.608], [-2.179, 6.537, -4.608], [0.0, 10.896, -3.064], [-4.358, 6.537, -3.064], [-4.358, 10.896, -3.064], [-4.358, 15.254, -3.064], [0.0, 2.179, -3.064], [0.0, 6.537, -3.064], [-4.358, 4.358, -1.532], [-4.358, 8.716, -1.532], [-4.358, 13.075, -1.532], [0.0, 0.0, -1.532], [0.0, 4.358, -1.532], [0.0, 8.716, -1.532], [-2.179, 13.075, 0.0], [-6.537, 8.716, 0.0], [2.179, 4.358, 0.0], [2.179, 8.716, 0.0], [-2.179, 4.358, 0.0], [-2.179, 8.716, 0.0], [-2.179, 10.896, 1.544], [-6.537, 6.537, 1.544], [-6.537, 10.896, 1.544], [2.179, 6.537, 1.544], [-2.179, 2.179, 1.544], [-2.179, 6.537, 1.544], [0.0, 10.896, 3.088], [-4.358, 6.537, 3.088], [-4.358, 10.896, 3.088], [-4.358, 15.254, 3.088], [0.0, 2.179, 3.088], [0.0, 6.537, 3.088], [-4.358, 4.358, 4.62], [-4.358, 8.716, 4.62], [-4.358, 13.075, 4.62], [0.0, 0.0, 4.62], [0.0, 4.358, 4.62], [0.0, 8.716, 4.62], [-2.179, 13.075, 6.152], [-6.537, 8.716, 6.152], [2.179, 4.358, 6.152], [2.179, 8.716, 6.152], [-2.179, 4.358, 6.152], [-2.179, 8.716, 6.152], [-2.229, 10.907, 7.668], [-6.578, 6.51, 7.719], [-6.588, 10.903, 7.661], [2.262, 6.533, 7.656], [-2.049, 2.208, 7.748], [-2.188, 6.525, 7.706], [0.093, 6.534, 9.152], [-0.033, 11.038, 9.146], [-4.409, 10.881, 9.204], [0.119, 1.939, 9.325], [-4.402, 6.41, 9.252], [-4.383, 15.12, 9.362], [0.06, 4.284, 10.53], [0.092, 8.803, 10.498], [-4.717, 8.651, 10.602], [-4.789, 12.916, 10.92], [-0.03, 13.038, 10.972], [-4.546, 16.535, 11.622], [-2.253, 8.502, 11.764], [2.129, 9.648, 12.063], [-2.001, 3.947, 12.097], [-6.419, 8.702, 12.682], [1.043, 4.776, 13.196], [-5.216, 12.177, 13.359], [-3.943, 14.79, 13.521], [-0.916, 13.124, 13.578], [-1.851, 6.5, 13.636], [-0.406, 9.012, 13.735], [2.579, 7.42, 13.822], [-2.744, 10.297, 13.925], [-4.151, 7.815, 14.3], [-0.336, 1.647, 14.571], [-6.269, 6.713, 14.661], [-5.04, 10.073, 14.622], [-1.114, 4.259, 14.632], [1.741, 9.518, 14.761], [-3.248, 12.672, 14.74], [0.363, 6.839, 14.753], [-7.243, 11.752, 15.157], [-3.594, 5.617, 15.241], [-0.808, 11.012, 15.26], [-5.737, 14.128, 15.246], [-4.46, 16.786, 15.514], [-2.117, 8.282, 15.592], [-2.849, 3.08, 16.009], [-6.537, 8.839, 16.14], [-5.014, 11.819, 16.335], [-3.549, 14.619, 16.361], [-1.393, 5.979, 16.38], [0.131, 8.857, 16.444], [-0.143, 3.51, 16.958], [-5.219, 6.284, 17.001], [-3.83, 9.281, 17.046], [1.369, 6.272, 17.044], [-2.228, 12.059, 17.04], [2.774, 9.183, 17.14], [0.013, 12.683, 17.842], [-7.988, 9.912, 17.819], [-6.595, 12.704, 17.97], [-1.488, 9.795, 17.995], [-2.998, 6.85, 17.992], [-5.152, 15.465, 18.021], [-0.402, 5.449, 18.594], [1.041, 8.222, 18.65], [-3.989, 11.291, 18.587], [-1.802, 2.575, 18.488], [-2.578, 14.078, 18.567], [-5.534, 8.272, 18.504], [-2.68, 4.846, 19.466], [-1.254, 7.771, 19.506], [-6.279, 10.657, 19.438], [0.276, 10.711, 19.437], [-4.851, 13.55, 19.537], [-7.789, 7.816, 19.412], [1.161, 4.505, 20.269], [2.634, 7.389, 20.335], [-2.43, 10.32, 20.288], [-0.278, 1.649, 20.187], [-1.0, 13.224, 20.248], [-3.953, 7.432, 20.239], [-1.11, 3.957, 21.164], [0.328, 6.819, 21.177], [-4.728, 9.772, 21.13], [1.825, 9.841, 21.137], [-3.272, 12.662, 21.181], [-6.215, 6.885, 21.132], [-3.646, 5.437, 21.761], [-2.208, 8.276, 21.774], [-7.275, 11.216, 21.754], [-0.723, 11.26, 21.791], [-5.841, 14.07, 21.815], [-4.353, 17.125, 21.72], [-1.373, 5.948, 22.706], [0.091, 8.868, 22.634], [-4.998, 11.755, 22.684], [-2.825, 3.078, 22.693], [-3.541, 14.68, 22.657], [-6.452, 8.869, 22.664], [-0.122, 3.4, 23.474], [1.317, 6.325, 23.478], [-3.769, 9.209, 23.434], [2.775, 9.241, 23.43], [-2.305, 12.126, 23.502], [-5.21, 6.344, 23.442], [-6.571, 12.654, 24.381], [-5.102, 15.62, 24.321], [-1.517, 9.7, 24.35], [-8.039, 9.757, 24.355], [-0.005, 12.727, 24.382], [-2.928, 6.876, 24.39], [-0.375, 5.406, 25.006], [1.065, 8.345, 24.954], [-4.059, 11.165, 24.986], [-1.867, 2.51, 25.003], [-2.536, 14.16, 24.976], [-5.473, 8.337, 24.976], [-2.649, 4.877, 25.899], [-1.177, 7.75, 25.913], [-6.347, 10.676, 25.89], [0.189, 10.679, 25.838], [-4.822, 13.589, 25.803], [-7.733, 7.761, 25.875], [1.22, 4.532, 26.706], [2.619, 7.406, 26.61], [-2.498, 10.276, 26.652], [-0.321, 1.6, 26.674], [-0.958, 13.225, 26.697], [-3.899, 7.413, 26.669], [-1.07, 4.085, 27.619], [0.382, 6.923, 27.632], [-4.798, 9.734, 27.583], [1.738, 9.68, 27.529], [-3.269, 12.718, 27.503], [-6.14, 6.857, 27.563]]}}], "notes_on_the_results": {"notes": ["in 1 of its 2 cells the two crystals have mixed, so the interface isn't abrupt: the barrier there is that of the mixed layer found, and not of the contact's own crystal and face, and the interface energy includes the heat of that reaction, as far as this thin cell and short search let it go", "the search could add or remove atoms at the chemical potentials given, as if from a reservoir, and the interface energy includes what that gained; had the two crystals been their only source, with pure elements left over or the alloy's proportions shifted, the same cells would give 1.02 J/m², or less if those elements reacted in turn", "the learned potential has this contact's own cell up to 4% from r²SCAN's, so its choice of cells, and the strain energy that the interface energy rests on, are less sure", "along (001) this ordered alloy is a stack of pure planes, and the search tried only three of each face's four endings, so which parent compound's layer meets the contact, and a surplus of up to a plane, may come from that limit or from only a slight preference"]}, "run_times": ["structure search with the learned potential PET-MAD, 3 runs (72 to 238 atoms): 486 to 1,411 s each on 16 vCPUs (AMD EPYC).", "r²SCAN relaxation in our DFT code, 2 runs (206 to 238 atoms): 179 to 252 s each on 60 vCPUs (Intel Xeon).", "r²SCAN single point in our DFT code (206 atoms): 494 s on 60 vCPUs (AMD EPYC).", "r²SCAN single point in our DFT code (238 atoms): 253 s on 60 vCPUs (AMD EPYC)."]}